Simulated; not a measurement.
{"material": "amorphous Ti₇₀B₃₀", "nominal_atomic_percent": {"B": 30.0, "Ti": 70.0}, "how_its_cells_were_made": "The learned potential PET-MAD-S 1.6 cooled 6 melts of about 100 atoms (starting temperature 2700 to 3000 K) at 74 to 81 K/ps, with its pressure corrected to DFT's, to 45% of their starting temperature, and then to 300 K in a few ps. VASP, in r²SCAN at one k-point, without spin, then relaxed each glass's atoms and volume at 0 K. So fast a quench leaves more disorder than a real glass has, and the composition may really crystallise or unmix.", "cell": "Number 1 of 6. One cell's values scatter about the glass's.", "atoms_in_the_cell": {"B": 30, "Ti": 70}, "structure": {"method": "A learned potential's quench, relaxed in r²SCAN by VASP.", "cubic_cell_side_angstrom": 11.091, "positions_angstrom": {"B": [[4.64, 2.46, 8.36], [1.57, 8.44, 2.88], [6.54, 4.17, 10.81], [4.97, 8.09, 7.72], [7.57, 1.4, 0.71], [5.28, 6.81, 8.85], [5.5, 9.66, 7.7], [7.9, 6.59, 6.62], [2.84, 7.83, 3.84], [2.05, 3.81, 5.27], [3.22, 0.01, 5.83], [0.14, 7.86, 2.17], [10.36, 9.22, 1.43], [9.8, 2.78, 5.77], [8.16, 0.19, 10.73], [9.02, 0.68, 9.18], [0.57, 2.37, 2.71], [7.51, 3.06, 0.62], [9.39, 8.22, 9.53], [7.28, 5.01, 6.01], [7.0, 7.31, 1.8], [6.13, 2.05, 4.94], [4.48, 2.84, 2.67], [8.64, 9.5, 4.23], [5.71, 8.35, 1.05], [0.98, 10.33, 8.58], [8.44, 6.86, 10.15], [9.41, 10.28, 5.59], [8.35, 6.6, 0.87], [2.36, 4.65, 8.59]], "Ti": [[4.81, 0.14, 3.8], [9.16, 3.2, 8.16], [1.05, 5.54, 6.73], [9.02, 7.9, 2.69], [1.6, 8.14, 6.08], [7.11, 4.88, 2.02], [7.23, 9.14, 6.09], [5.52, 6.25, 6.5], [8.83, 1.06, 6.87], [9.3, 2.73, 2.1], [10.0, 5.47, 2.34], [4.97, 6.83, 2.8], [5.27, 0.59, 6.71], [2.41, 3.82, 2.89], [7.91, 8.84, 0.17], [3.06, 1.21, 1.88], [2.6, 2.79, 10.01], [4.22, 4.76, 1.1], [4.65, 4.62, 9.44], [7.02, 2.18, 9.56], [10.32, 10.16, 10.48], [7.32, 6.58, 4.37], [2.34, 10.99, 10.37], [4.47, 8.78, 5.31], [7.24, 5.19, 8.51], [2.65, 1.2, 7.7], [0.65, 10.76, 6.29], [6.58, 9.25, 3.04], [0.24, 4.18, 9.13], [6.57, 1.97, 2.66], [10.18, 1.15, 4.26], [0.5, 3.63, 0.81], [10.85, 9.64, 3.72], [0.81, 8.12, 8.89], [7.28, 7.89, 8.41], [5.51, 4.34, 4.26], [0.57, 6.77, 4.16], [1.77, 5.6, 10.52], [7.55, 0.36, 4.67], [0.06, 3.92, 4.22], [5.06, 8.96, 9.93], [9.66, 1.92, 10.89], [10.47, 7.16, 0.12], [2.09, 6.49, 1.97], [1.64, 1.53, 4.53], [2.35, 10.15, 3.98], [9.67, 9.72, 7.87], [0.66, 2.76, 6.77], [3.89, 2.34, 4.85], [8.92, 4.66, 10.83], [1.44, 8.9, 0.59], [9.54, 5.06, 6.03], [5.14, 2.43, 0.4], [8.07, 3.37, 4.54], [0.13, 1.25, 8.94], [3.15, 9.69, 7.87], [6.43, 3.09, 6.9], [3.15, 6.69, 7.95], [6.02, 10.83, 0.67], [6.29, 6.43, 10.9], [3.12, 5.81, 4.89], [8.77, 10.87, 1.94], [9.75, 6.45, 8.29], [3.61, 3.98, 6.97], [9.74, 7.92, 5.76], [3.66, 7.18, 10.88], [7.18, 10.55, 8.81], [4.69, 0.53, 9.41], [0.41, 0.49, 1.49], [3.8, 9.24, 1.98]]}}, "density": {"method": "The volume that VASP's r²SCAN gave after the learned potential's quench.", "known_error": "Against 31 measured amorphous metals it was 3% high on average, and its root-mean-square error in a change was 9%.", "g_per_cm3": 4.47}, "resistivity": {"method": "Calculated by the Kubo–Greenwood formula, in r²SCAN without spin, by our plane-wave PAW DFT code, at 500 eV on a shifted 3×3×3 mesh. The formula's delta function is broadened to a half-width of 0.1 eV at 1/e of its height. The conductivity is averaged over the axes. The structure is VASP's relaxed one, with no thermal motion, so the temperature enters only by the Fermi function. Spin–orbit coupling, localisation beyond the cell, and a real sample's impurities, voids and surfaces are left out.", "known_error": "It narrowly missed our bar on 93 measured amorphous metals with under 40% of Mn, Fe and Co. It was about 10% low on average, and the root-mean-square error of the logarithm was 26% (32% among films), against 53% for one constant. By a split made afterwards, the 71 that are based on transition metals give 21% against 28%, with 83% of clearly different pairs in the right order, where our bar is 85%. All ten that measure over 300 µΩ cm came out at 0.4 to 0.7 of that. Only one of the 93 held nitrogen, and none was a boride or phosphide of an early transition metal.", "cautions": ["Some of these results are doubtful; see the notes after them."], "at_300_k_microohm_cm": 225.0, "at_other_broadenings_microohm_cm": {"0.05 eV": 235.0, "0.2 eV": 211.0, "0.4 eV": 197.0}, "notes_on_the_results": {"cautions": ["In this cell, the program found no broadening at which the conductivity is level at 300 K.", "The ten checked alloys that were calculated at over 200 µΩ cm came out at 0.5 to 1.4 of their measured values, and mostly too low."]}}, "density_of_states": {"method": "Our sums over the same levels, in r²SCAN without spin, by our plane-wave PAW DFT code, each broadened by exp(−x²/s²) with s = 0.15 eV, and counting both spins.", "known_error": "It wasn't checked against measurements. A measured Sommerfeld coefficient is larger than the bare one, by the electrons' coupling to vibrations and spins.", "at_the_fermi_level_per_ev_and_atom": 0.82}, "run_times": ["r²SCAN ground state and Kubo–Greenwood sums in our DFT code (100 atoms): 178 s on 16 vCPUs (AMD EPYC)."]}